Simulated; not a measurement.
{"formula": "Ca2Mn2As2N", "space_group": "I4/mmm", "property": "relaxed structure and formation energy", "method": {"name": "r²SCAN", "program": "dft", "known_error": "On magnetic metals in our tests, it missed measured formation enthalpies by 0.08 eV per atom and volumes by 2% on average. Its competing phases and elements may have used any of our builds. Put on one zero, their energies agreed within 0.13 meV per atom in nine of ten, but about one magnetic run in fifty ended in another state."}, "notes": ["A learned potential took the relaxation's first steps, and DFT finished it. No distortion of lower symmetry was looked for, except any that an order of spins or orbitals brings, so the crystal may be unstable against one.", "The hull is built from a list of measured and predicted phases of these elements, in the same method. Most of those were relaxed by a learned potential and then loosely by DFT, which in a few left the potential's cell as it was.", "In our tests the cohesive energies of 22 transition metals missed by 0.4 eV per atom on average, and a compound carries its elements' errors in proportion.", "The states at the Fermi level are averaged over about 0.1 eV.", "Our list of phases has no other structure of this formula, so none was compared.", "r²SCAN can give a metal moments that are too large, or that the real one lacks, and can choose the wrong order."], "values": {"formation_energy_eV_per_atom": -1.024, "energy_above_hull_meV_per_atom": 0, "cohesive_energy_eV_per_atom": 4.05, "band_gap_eV": 0.0, "states_at_fermi_level_per_eV_per_atom": 0.22, "unenhanced_sommerfeld_coefficient_mJ_per_K2_per_mol_of_atoms": 0.52, "density_g_per_cm3": 4.61, "volume_Å3_per_atom": 18.21, "magnetic_order": "antiferromagnetic", "kind_of_order_is_decided_in_this_method": true, "net_moment_μB_per_formula_unit": 0.0, "dimensions_of_bonding": 3, "is_polar": false, "nearest_neighbours_Å": {"Mn–N": 2.06, "Ca–N": 2.46, "Mn–As": 2.82}, "neighbours": {"Ca": "1 N at 2.46 Å and 5 As (4 at 2.97 and 1 at 3.10 Å) [CaNAs₅ octahedron, angles 80 to 100°]", "Mn": "2 N at 2.06 Å (180° apart), 4 As at 2.82 Å and 4 Mn at 2.92 Å [MnN₂As₄ octahedron, angles 86 to 94°]", "As": "4 Mn at 2.82 Å and 5 Ca (4 at 2.97 and 1 at 3.10 Å)", "N": "4 Mn at 2.06 Å and 2 Ca at 2.46 Å"}, "shortest_distances_of_other_pairs_Å": {"Ca–Mn": 3.21, "Ca–Ca": 3.89}, "lowest_mixture_of_other_formulas": [{"formula": "CaMn2As2", "space_group": "P-3m1", "share_of_atoms": 0.332, "formation_energy_eV_per_atom": -0.918, "structure_is_from": "the Materials Project"}, {"formula": "CaMn4N4", "space_group": "I4/m", "share_of_atoms": 0.321, "formation_energy_eV_per_atom": -0.755, "structure_is_from": "our own calculations"}, {"formula": "Ca14MnAs11", "space_group": "Iba2", "share_of_atoms": 0.265, "formation_energy_eV_per_atom": -1.348, "structure_is_from": "the Materials Project"}, {"formula": "CaAs", "space_group": "P-62m", "share_of_atoms": 0.082, "formation_energy_eV_per_atom": -1.288, "structure_is_from": "the Materials Project"}], "energy_above_that_mixture_meV_per_atom": -14}, "structure": {"cell": {"a": 4.128, "c": 14.961}, "sites": [["Ca", "4e", 0, 0, 0.1641], ["Mn", "4c", 0, 0.5, 0], ["As", "4e", 0, 0, 0.3716], ["N", "2a", 0, 0, 0]], "relaxed_in": "r²SCAN", "before_relaxation": {"source": "a calculated one from the Alexandria database", "space_group": "I4/mmm", "cell": {"a": 4.094, "c": 14.948}, "sites": [["Ca", "4e", 0, 0, 0.1635], ["Mn", "4c", 0, 0.5, 0], ["As", "4e", 0, 0, 0.3762], ["N", "2a", 0, 0, 0]]}}, "notes_on_the_results": {"notes": ["Through its 5 As and 1 N, Ca shares faces with 4 Mn, edges with 8 Ca, and corners with 5 Ca (Ca–N/As–Ca 159 to 180°) and 12 Mn. Through its 4 As and 2 N, Mn shares faces with 4 Ca and 4 Mn, edges with 2 Mn, and corners with 12 Ca and 2 Mn (Mn–N–Mn 180°).", "The formation energy is relative to fcc Ca, antiferromagnetic δ-Mn (lower in r²SCAN than its usual form), black As (not its usual form) and N₂ molecules.", "It has no gap, as the valence and conduction bands overlap, by at least 0.42 eV."]}, "run_times": {"relaxation_and_ground_state": ["The learned potential PET-OMat, first guess at the structure, which DFT may not use (7 atoms): 15 s on 4 vCPUs (AMD EPYC).", "r²SCAN single point, 8 runs (spin-polarised): from 8 s (7 atoms, 72 k-points) to 26 s (7 atoms, 800 k-points) on 4 vCPUs (AMD EPYC), summing to 2.1 min.", "r²SCAN single point, 5 runs (spin-polarised): from 10 s (14 atoms, 200 k-points, light settings) to 34 s (28 atoms, 128 k-points, light settings) on 16 vCPUs (AMD EPYC), summing to 1.7 min.", "r²SCAN relaxation, 3 runs (spin-polarised): from 11 s (7 atoms, 400 k-points, 6 steps) to 43 s (28 atoms, 80 k-points, 5 steps) on 16 vCPUs (AMD EPYC), summing to 67 s.", "r²SCAN single point with band energies, 4 runs (14 atoms, 392 k-points, spin-polarised): from 14 s (bands at 11 k-points) to 66 s (bands at 315 k-points) on 16 vCPUs (AMD EPYC), summing to 2.1 min.", "Together these used 88 vCPU-minutes."]}}